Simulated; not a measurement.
{"formula": "LaB4", "space_group": "P4/mbm", "property": "relaxed structure and formation energy", "method": {"name": "r²SCAN", "program": "dft", "known_error": "On alloys and other crystals with few anions or none in our tests, it missed measured formation enthalpies by 0.05 eV per atom and volumes by 1.5% on average."}, "notes": ["A learned potential took the relaxation's first steps, and DFT finished it. No distortion of lower symmetry was looked for, except any that an order of spins or orbitals brings, so the crystal may be unstable against one.", "The hull is built from a list of measured and predicted phases of these elements, in the same method. Most of those were relaxed by a learned potential and then loosely by DFT, which in a few left the potential's cell as it was.", "The states at the Fermi level are averaged over about 0.1 eV.", "A label such as B1 counts that element's sites, in the structure's order.", "Our list of phases has no other structure of this formula, so none was compared."], "values": {"formation_energy_eV_per_atom": -0.623, "energy_above_hull_meV_per_atom": 0, "cohesive_energy_eV_per_atom": 6.36, "band_gap_eV": 0.0, "states_at_fermi_level_per_eV_per_atom": 0.11, "unenhanced_sommerfeld_coefficient_mJ_per_K2_per_mol_of_atoms": 0.26, "density_g_per_cm3": 5.39, "volume_Å3_per_atom": 11.23, "magnetic_order": "none", "dimensions_of_bonding": 3, "is_polar": false, "nearest_neighbours_Å": {"B–B": 1.73, "La–B": 2.81}, "neighbours": {"La": "18 B at 2.81 to 3.15 Å and 5 La (4 at 3.79 and 1 at 3.80 Å)", "B1": "5 B (1 at 1.73 and 4 at 1.79 Å) and 4 La at 2.81 Å", "B2": "3 B (2 at 1.78 and 1 at 1.84 Å) and 6 La (4 at 2.97 and 2 at 3.15 Å)", "B3": "5 B (1 at 1.78, 2 at 1.79 and 2 at 1.83 Å) and 4 La (2 at 2.85 and 2 at 2.92 Å)"}, "lowest_mixture_of_other_formulas": [{"formula": "LaB6", "space_group": "Pm-3m", "share_of_atoms": 0.6, "formation_energy_eV_per_atom": -0.628, "structure_is_from": "the Materials Project"}, {"formula": "La2B5", "space_group": "C2/c", "share_of_atoms": 0.4, "formation_energy_eV_per_atom": -0.545, "structure_is_by_analogy": true}], "energy_above_that_mixture_meV_per_atom": -28}, "measured": ["Measured at an unlisted temperature: a = 7.324 Å and c = 4.181 Å (Kato et al., Acta Crystallographica B, 1974; COD 2105437). The relaxed volume is 0.1% larger. In the measured cell, the relaxed fractional coordinates put every atom within 0.02 Å of its measured place.", "Measured: band gap 0 eV (metallic, no gap).", "Measured: density 5.44 g/cm³ (UB4 type, X-ray density).", "Measured: density 5.4 g/cm³ (tetragonal, theoretical density).", "Measured: volume 11.21 Å³/atom (diffraction)."], "structure": {"cell": {"a": 7.321, "c": 4.188}, "sites": [["La", "4g", 0.1834, 0.6834, 0], ["B", "4e", 0, 0, 0.2064], ["B", "4h", 0.411, 0.911, 0.5], ["B", "8j", 0.0388, 0.1729, 0.5]], "relaxed_in": "r²SCAN", "before_relaxation": {"source": "a measured one from the Crystallography Open Database", "space_group": "P4/mbm", "cell": {"a": 7.324, "c": 4.181}, "sites": [["La", "4g", 0.1834, 0.6834, 0], ["B", "4e", 0, 0, 0.2088], ["B", "4h", 0.4116, 0.9116, 0.5], ["B", "8j", 0.0394, 0.1743, 0.5]]}}, "notes_on_the_results": {"notes": ["The formation energy is relative to double hcp La and α-rhombohedral B.", "The relaxed crystal is itself among the listed phases, one from the Materials Project, and the Materials Project or the COD lists a sample in its space group.", "No moments survive from a start with parallel spins.", "It has no gap, as the valence and conduction bands overlap, by at least 0.65 eV."]}, "run_times": {"relaxation_and_ground_state": ["r²SCAN single point, 3 runs (20 atoms): from 4 s (160 k-points, light settings) to 29 s (54 k-points, spin-polarised) on 4 vCPUs, summing to 46 s.", "r²SCAN single point (20 atoms, 384 k-points): 4 s on 16 vCPUs (AMD EPYC).", "r²SCAN relaxation (20 atoms, 160 k-points, 6 steps): 14 s on 16 vCPUs (AMD EPYC).", "r²SCAN single point with band energies, 2 runs (20 atoms, 192 k-points): 13 s (bands at 118 k-points) and 14 s (bands at 323 k-points) on 16 vCPUs (AMD EPYC).", "r²SCAN single point with band energies, 2 runs (20 atoms, 192 k-points): 7 s (bands at 17 k-points) and 8 s (bands at 15 k-points) on 4 vCPUs (AMD EPYC).", "Together these used 16 vCPU-minutes."]}}